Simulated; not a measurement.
{"formula": "Ta2Cr4Al3C3", "space_group": "C2/c", "property": "Bader charges", "method": {"name": "r²SCAN, with Bader's analysis of an all-electron density by linearised augmented plane waves (LAPW), on the structure that was relaxed by PAW", "program": "The DFT code, after a first analysis in the DFT code", "known_error": "LAPW is used since a first analysis by PAW showed a very flat density between the atoms. There a small change of the density can create, remove or multiply the electrons outside the atoms, and the DFT code warns that even a small error or strain can change an atom's charge by over 1 e. We give no figure for LAPW's own error, and these values are for one functional, one volume and one k-mesh, and for its default basis. A larger basis can still change or remove a faint maximum."}, "notes": ["A Bader charge is not an oxidation state: in a salt it's usually smaller, and in an alloy it also counts how the atoms share the space.", "Our own script averages the atoms' charges, and gives any maximum of the density on a bond between two like atoms of a non-metal or metalloid to those atoms.", "Electrons between the atoms, as in an electride, count as an atom's unless the density has a maximum there.", "The values leave out spin–orbit coupling.", "The remaining notes are on the crystal's structure and ground state.", "r²SCAN puts the magnetic metals Cr, Fe and Co too low in energy beside many of their compounds, so one that has been made can seem unstable, most of all where that element is among its competing phases.", "r²SCAN can give a metal moments that are too large, or that the real one lacks, and can choose the wrong order."], "structure": {"cell": {"a": 8.835, "b": 5.107, "c": 13.025, "beta": 103.2}, "sites": [["Ta", "8f", 0.046, 0.0832, 0.8893], ["Cr", "8f", 0.1088, 0.414, 0.0782], ["Cr", "8f", 0.2254, 0.417, 0.4218], ["Al", "4e", 0, 0.4455, 0.25], ["Al", "8f", 0.2349, 0.1507, 0.2498], ["C", "4c", 0.25, 0.25, 0], ["C", "8f", 0.0826, 0.2476, 0.5]], "relaxed_in": "r²SCAN", "starting_structure": "a calculated one from the Open Quantum Materials Database"}, "values": {"mean_charges_e": {"Ta": 1.3, "Cr": 0.37, "Al": 0.34, "C": -1.7}, "mean_basin_volumes_Å3": {"Ta": 14.8, "Cr": 11.5, "Al": 12.6, "C": 9.9}}, "ground_state": {"method": "r²SCAN", "program": "dft", "energy_above_hull_meV_per_atom": 42, "magnetic_order": "antiferromagnetic"}, "notes_on_the_results": {"notes": ["LAPW finds no maxima of the density that belong to no atom, but a small change of the density could create some.", "A run by PAW on the same build, with a cutoff of 700 eV, has no electrons outside the atoms, and the same charges within 0.03 e.", "The LAPW run was spin-polarised, and its cell of 24 atoms ended with an absolute magnetisation of 13.08 μB, for the first analysis's 12.87."]}, "run_times": {"this_property": ["r²SCAN single point with Bader charges (24 atoms, 300 k-points, spin-polarised): 3.1 min on 16 vCPUs (AMD EPYC).", "r²SCAN all-electron LAPW single point with Bader charges (24 atoms, 300 k-points, spin-polarised): 20 min on 16 vCPUs (Intel Xeon).", "r²SCAN single point with Bader charges (24 atoms, 300 k-points, spin-polarised, 700 eV cutoff): 4.7 min on 16 vCPUs (Intel Xeon).", "Together these used 7.4 vCPU-hours."]}}